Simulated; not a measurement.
{"property": "capture of carriers at a defect's level", "host": "monoclinic ZrO₂", "formula": "ZrO2", "space_group": "P2_1/c", "defect": "Zn on a site of Zr", "symbol": "Zn_Zr", "level": "(0/-1)", "series": ["Capture at the levels of Zn_Zr in monoclinic ZrO₂", "Capture at the (0/-1) level of Zn_Zr in monoclinic ZrO₂, alone and with a neighbouring defect", "Capture at the (0/-1) level of defects on a site of Zr in monoclinic ZrO₂", "Capture at the (0/-1) level of Zn on a cation's site, in several hosts"], "method": "Every value is calculated by DFT, and not measured, in our plane-wave PAW DFT code. Each is under its method's name: the screened hybrid HSE06; DD-r²SCAN, which is r²SCAN with a share of 1/ε∞ = 0.206 of unscreened exact exchange; the middle-range hybrid HISS; or plain r²SCAN, whose gap is too narrow. The cell has 144 sites, on r²SCAN's lattice, with one mean-value k-point and smooth cutoffs centred on 510 eV (HSE06 and HISS) and 540 eV (DD-r²SCAN and r²SCAN). Each charge's start came from a search of many sites, shapes and spins in r²SCAN and HSE06. HSE06 relaxed those starts. To find two states that a downhill path joins, one charge's structure is then given the other charge and relaxed. Each method relaxed both states at those spins, and followed each along the line through the minima, with closed shells kept unpolarised. Lower electronic states were searched for at both minima's structures, and not at the other points. The points take a looser SCF tolerance than the default, which moved a test's energy by under 0.2 meV. Where the carrier leaves its orbital on the defect, the difference of the two curves is extended as a straight line. Levels have Kumagai and Oba's correction (Phys. Rev. B 89, 195205), and count from that method's own band edges. The ions beyond the cell are added, as a second vibration that a point charge displaces, to the relaxation energies, Huang–Rhys factors, light, barriers and cross-sections. Cross-sections follow Alkauskas, Yan and Van de Walle (Phys. Rev. B 90, 075202), on each method's anharmonic curves. All take HSE06's electron–phonon coupling with the bands within 26 meV of the edge, uncorrected for the cell's charge, and a point charge's Sommerfeld factor at HSE06's harmonic mean mass. That analysis is by our own code. There is no spin–orbit coupling, dispersion term, vibrational entropy or narrowing of the gap by vibrations.", "lab_check": {"result": "This kind missed most of the marks that were set before it was compared with measurements. Only its levels passed. The figures are HSE06's, mostly for Si, Ge and GaN, and no gate oxide or silicon nitride was checked.", "levels": "Passed in HSE06 and DD-r²SCAN, and missed in the other two. 55 of 57 were found, and missed by 0.13 eV on average (10% of the gap), and by up to 0.67. DD-r²SCAN's missed by 0.13, HISS's by 0.18 and r²SCAN's by 0.28. Differences within a host missed by 0.14 eV, which is 90% of their mean size, though those over 0.2 eV had the right sign in 93% of pairs. The only three in oxides (Ga₂O₃ and ZnO) were all about 0.4 eV too shallow (34 to 71% of their depth). HSE06's gaps of GaN and AlN are 8% too narrow, and the other hybrids' 5 to 16% too wide. Oxides' gaps may be further off.", "relaxation_energies": "Missed. 20 were too large by 0.17 eV on average (53% of the measured mean), as an offset and not a factor, and the other hybrids' were larger still. In GaN about 0.07 eV of that comes from how the measured ones are defined. Changes within a host were good to 28%, and those over 0.1 eV had the right sign in 96% of pairs. Ten phonon energies were 37% too low, largely as they leave out the ions beyond the cell.", "light": "Missed. All 16 energies were too low, by 0.45 eV on average (17%; DD-r²SCAN's missed by 12% and HISS's by 11%) and by up to 1.3 in ZnO, though changes over 0.2 eV within a host all had the right sign. Ten widths in GaN were within 11% on average, but their order was unreliable.", "cross_sections": "Missed badly. 30 of 44 got a value. The 16 that release under three times their relaxation energy were off by a median factor of 10, and by up to 10⁵. The other 14 were off by a median factor of about 6,000, and by up to 10¹⁰ or more, nearly all too low, as were all 7 at attractive centres.", "barriers": "Missed. The cross-sections' own had a value for only 11, which missed by 0.02 eV on average, or as much as their size. Of the 16 classical barriers on the curves, 8 were under 0.1 eV, and the rest were 0.12 to 2.3 eV. So a high barrier or a small cross-section here doesn't show that the real capture is slow."}, "known_error": "A random sample, of 69 levels of 25 defects, was repeated in HSE06 in a cell about twice as large, at one k-point. In gaps over 2 eV the levels moved by 0.3% of the gap on average, the relaxation energies by 1.5% of their mean and the barriers by 5% of theirs. In narrower gaps those were 1.3%, 7% and 27%, the last mostly in a few cases. Cross-sections typically moved under twofold, but at worst by over 10⁵ (in Ge). By the later, fuller set of those repeats, about one in nine distances between the minima, and one in seven Huang–Rhys factors, moved by 10% or more. Searching 26 crossings in all coordinates changed their barriers by about 20% of their mean, and lowered 5 by over 0.1 eV. In a small cell, VASP's HSE06 repeated 172 sums of the two relaxation energies to 0.3% of their mean in the wider gaps, and to 0.5% in the narrower. In one more it ended in another electronic state, and was 55% higher. A barrier that rests on an extended curve is rough. Searching 47 defects again, with three times the random moves, found a state that was over 0.1 eV lower at 5 of their 154 stable charges (3%), all in oxides.", "definitions": "Q is the mass-weighted distance along the straight line from the higher charge's minimum (x = 0) to the lower's (x = 1). A charge's relaxation energy is its energy at the other's structure above its own minimum. Its phonon energy is from the cell's curvature along Q about that minimum, and its Huang–Rhys factor counts the phonons in its relaxation. A barrier on the curves is the least classical energy at which the two states meet, with the carrier at its band's edge. Tunnelling or a crossing off the line can make a real activation energy far lower, and a repulsive centre's field adds to it. Marcus's is (released − λ)²/4λ, for the mean relaxation energy λ, where the two are within twofold. A capture is inverted if it releases more than the final charge's relaxation energy. Light's energies are vertical ones, between the level and that band's edge. They're given where they lie in the gap and both charges keep the carrier on the defect, and don't show that it glows. A width is at half height, for a Gaussian. It takes one vibration along the line for all those in the cell, and so is narrower than they would give wherever soft and stiff ones both take part. A cross-section is for direct capture by many phonons alone, into one final structure, and is the coefficient over √(3kT/m), with the density-of-states mass. It leaves out capture through excited or hydrogen-like states, other vibrations, Auger capture and light, so a real one can be far larger. The carrier is taken to be in its band, though many oxides trap holes by themselves. A host's atom between the sites, with an empty site beside it, has sometimes just swung aside by about 1 Å, with its bonds whole. A small v is a vacancy.", "notes_with_values_in_HSE06_unless_they_name_another_method": ["In this host HSE06 traps a hole with no defect, about 0.18 eV from its band's edge. So a defect binds one only by as much as its level is deeper than that.", "Some of these results are doubtful; see the notes after them."], "band_gap_eV": {"HSE06": 5.29, "DD-r²SCAN": 6.01, "HISS": 6.14, "r²SCAN": 4.15}, "level_above_valence_band_eV": {"HSE06": 1.81, "DD-r²SCAN": 1.93, "HISS": 2.28, "r²SCAN": 0.79}, "distance_between_the_minima_u½Å": {"HSE06": 4.03, "DD-r²SCAN": 4.31, "HISS": 4.49, "r²SCAN": 4.47}, "longest_move_of_an_atom_Å": {"HSE06": 0.71, "DD-r²SCAN": 0.76, "HISS": 0.77, "r²SCAN": 0.85}, "part_of_each_relaxation_energy_from_ions_beyond_the_cell_eV": 0.27, "states": [{"charge": 0, "net_spin_μB": 0, "structure_in_HSE06": "One O lies between the sites, with 1 O at 1.44 Å and 2 Zr at 2.11 to 2.29 Å. One Zn lies on a 7-fold site of Zr, with 6 O at 2.00 to 2.48 Å. A 3-fold site of O is empty, 1.02 Å from the O and 2.34 Å from the Zn. Those two atoms are 3.26 Å apart.", "relaxation_is_a_rough_one_from_an_extended_curve_in": "r²SCAN", "relaxation_energy_eV": {"HSE06": 2.68, "DD-r²SCAN": 2.78, "HISS": 3.55, "r²SCAN": 2.79}, "phonon_energy_meV": {"HSE06": 86, "DD-r²SCAN": 84, "HISS": 91, "r²SCAN": 72}, "Huang_Rhys_factor": {"HSE06": 31.0, "DD-r²SCAN": 33.0, "HISS": 39.0, "r²SCAN": 38.0}}, {"charge": -1, "net_spin_μB": 1, "structure_in_HSE06": "One Zn lies on a 7-fold site of Zr, with 7 O at 2.00 to 2.60 Å.", "relaxation_is_a_rough_one_from_an_extended_curve_in": "HSE06, HISS and r²SCAN", "relaxation_energy_eV": {"HSE06": 4.09, "DD-r²SCAN": 4.04, "HISS": 4.64, "r²SCAN": 3.77}, "phonon_energy_meV": {"HSE06": 28, "DD-r²SCAN": 29, "HISS": 30, "r²SCAN": 22}, "Huang_Rhys_factor": {"HSE06": 140.0, "DD-r²SCAN": 140.0, "HISS": 150.0, "r²SCAN": 160.0}}], "electron_capture": {"reaction": "Zn_Zr(0) + e⁻ → Zn_Zr(-1)", "centre": "neutral", "energy_released_eV": {"HSE06": 3.48, "DD-r²SCAN": 4.08, "HISS": 3.86, "r²SCAN": 3.36}, "barrier_rests_on_an_extended_curve_in": "HSE06, DD-r²SCAN, HISS and r²SCAN", "barrier_on_the_curves_eV": {"HSE06": 0.03, "DD-r²SCAN": 0.0, "HISS": 0.05, "r²SCAN": 0.02}, "Marcus's_barrier_eV": {"HSE06": 0.0, "DD-r²SCAN": 0.03, "HISS": 0.0, "r²SCAN": 0.0}, "no_cross_section": "No usable electron–phonon coupling was obtained."}, "hole_capture": {"reaction": "Zn_Zr(-1) + h⁺ → Zn_Zr(0)", "centre": "attractive", "energy_released_eV": {"HSE06": 1.81, "DD-r²SCAN": 1.93, "HISS": 2.28, "r²SCAN": 0.79}, "barrier_rests_on_an_extended_curve_in": "DD-r²SCAN and r²SCAN", "Marcus's_barrier_eV": {"HSE06": 0.18, "DD-r²SCAN": 0.16, "HISS": 0.2, "r²SCAN": 0.47}, "absorbed_light_that_frees_the_carrier_eV": {"DD-r²SCAN": 5.97}, "no_cross_section": "No usable electron–phonon coupling was obtained."}, "agreement_between_methods": {"the_level_lies": {"in the gap's lower half": "HSE06, DD-r²SCAN, HISS and r²SCAN"}, "the_lower_barrier_on_the_curves_is": {"the electron's": "HSE06, DD-r²SCAN, HISS and r²SCAN"}, "the_electron's_capture_is": {"not inverted": "HSE06, HISS and r²SCAN", "inverted": "DD-r²SCAN"}, "the_hole's_capture_is": {"not inverted": "HSE06, DD-r²SCAN, HISS and r²SCAN"}, "range_of_λ_among_the_hybrids_as_percent_of_its_mean": 19}, "atoms_in_HSE06": {"orbital_that_takes_the_carrier": "By Löwdin's projections at x = 0.5 and one k-point, which can make like atoms differ, it has 46% on O1 (mostly p) and 36% on O2 (mostly p), and 2% on the half of the atoms that is furthest from the defect.", "bonds_and_near_distances_that_change_most_Å_from_0_to_-1": ["O1–O2 1.442 → 2.395", "Zr3–O1 2.926 → 3.496", "Zr3–O2 2.239 → 2.071", "Zr2–O1 2.293 → 2.130", "Zr4–O2 2.228 → 2.082", "Zr3–O13 2.148 → 2.266"], "columns": "atom | place at x = 0, in Å from the defect's middle | move to x = 1, in Å | moments at x = 0 and 1, in μB | Bader charges likewise", "nearest_atoms": ["Zn1 | 0.41 -0.48 1.75 | -0.02 -0.02 -0.04 | 0.00 0.01 | 1.41 1.42", "O1 | -0.16 0.22 -1.38 | -0.11 0.04 0.69 | 0.00 0.72 | -0.70 -0.86", "O2 | -0.07 0.81 -2.69 | 0.20 0.25 -0.21 | 0.00 0.15 | -0.76 -1.27", "O3 | -1.22 -1.44 1.10 | -0.03 -0.06 0.06 | 0.00 0.03 | -1.31 -1.30", "O4 | -0.67 1.15 2.24 | 0.00 -0.02 0.02 | 0.00 0.01 | -1.32 -1.31", "O5 | 1.20 -1.89 2.99 | -0.01 0.00 0.00 | 0.00 0.00 | -1.36 -1.36", "Zr1 | 1.05 1.92 -1.05 | -0.04 -0.07 -0.03 | 0.00 0.00 | 2.69 2.72", "Zr2 | -2.05 -0.89 -0.71 | -0.01 -0.01 0.04 | 0.00 0.01 | 2.72 2.72", "O6 | 1.91 0.74 0.50 | 0.07 0.00 0.02 | 0.00 0.04 | -1.38 -1.36", "O7 | 1.72 0.74 3.29 | 0.01 0.01 0.01 | 0.00 0.00 | -1.36 -1.36", "O8 | 1.66 -2.05 0.28 | 0.00 0.01 0.01 | 0.00 0.00 | -1.35 -1.35", "O9 | -2.72 0.66 -2.05 | 0.04 -0.01 0.00 | 0.00 0.01 | -1.38 -1.39", "O10 | -0.82 -2.39 -1.39 | 0.01 0.03 -0.01 | 0.00 0.00 | -1.33 -1.34", "O11 | -0.79 2.87 -1.36 | 0.02 0.06 -0.02 | 0.00 0.00 | -1.35 -1.35", "Zr3 | 1.43 -0.48 -3.74 | -0.07 0.09 0.03 | 0.00 0.00 | 2.74 2.73", "Zr4 | -1.67 2.26 -3.26 | 0.10 -0.03 -0.01 | 0.00 0.00 | 2.71 2.73", "O12 | 0.53 0.41 -5.45 | 0.05 -0.09 -0.13 | 0.00 0.01 | -1.35 -1.34", "O13 | 2.46 -1.93 -4.94 | 0.00 -0.01 0.00 | 0.00 0.00 | -1.39 -1.39"]}, "curves_in_HSE06": {"columns": "x | Q in u½Å | the cell's energy in eV above its own minimum, of Zn_Zr(0) | of Zn_Zr(-1). Brackets mark a point that the curve leaves out, as one charge's electrons are changing their state there or before it, and a dash one that wasn't obtained.", "points": ["-0.34 | -1.36 | 2.658 | –", "-0.27 | -1.08 | 1.447 | –", "-0.19 | -0.76 | 0.630 | –", "-0.13 | -0.51 | 0.256 | (3.841)", "0.00 | 0.00 | 0.000 | (3.492)", "0.17 | 0.67 | 0.277 | 2.291", "0.33 | 1.34 | 0.859 | 1.189", "0.50 | 2.01 | 1.483 | 0.536", "0.67 | 2.69 | 1.978 | 0.196", "0.83 | 3.36 | (2.273) | 0.042", "1.00 | 4.03 | (2.412) | 0.000", "1.29 | 5.22 | (2.540) | 0.123", "1.64 | 6.61 | (2.915) | 0.654", "1.91 | 7.68 | – | 1.329", "2.29 | 9.22 | – | 2.829"]}, "host_crystal": {"primitive_cell_Å": ["5.1534 0.0000 -0.0098", "0.0000 5.2249 0.0000", "-0.8617 0.0000 5.2606"], "supercell_matrix": [[-1, -2, -1], [1, -2, 1], [-2, 1, 1]], "nearest_image_Å": 12.5, "means_over_directions_in_r²SCAN": {"optical_permittivity": 4.86, "static_permittivity": 20.1, "mean_longitudinal_optical_phonon_meV": 87}, "masses_of_one_band_and_valley_in_HSE06": {"electron": {"density_of_states": 3.1, "harmonic_mean": 1.4}, "hole": {"density_of_states": 3.3, "harmonic_mean": 2.6}}}, "notes_on_the_results": {"notes_with_values_in_HSE06_unless_they_name_another_method": ["At the other charge's structure Zn_Zr(0) has a lower electronic state than the one whose values are given: by 0.76 eV in HSE06 (net spin 2 μB), 0.97 eV in DD-r²SCAN (net spin 2 μB) and 1.20 eV in HISS (net spin 2 μB).", "Zn_Zr(-1) is never the lowest charge (a negative U), by at least 0.38 eV: 0 and -2 are equal at 1.43 eV from the valence band's edge.", "In HSE06 the relaxation energy of Zn_Zr(0) is from a calculated point that the curves leave out, where the carrier has partly spread. The extended curve passes above it, at 3.30 eV, since the spreading lowers that point and the extension can overshoot.", "In HSE06, DD-r²SCAN, HISS and r²SCAN an atom moves by over 0.6 Å, so one straight vibration describes the change only roughly.", "In DD-r²SCAN the relaxation energy of Zn_Zr(0) is from a calculated point that the curves leave out, where the carrier has partly spread. The extended curve passes above it, at 3.94 eV, since the spreading lowers that point and the extension can overshoot, so the hole's barrier is rough.", "In DD-r²SCAN the carrier changes its orbital on the defect between the minima. The curves keep to one orbital, so barriers beyond that change are less sure.", "In HISS the relaxation energy of Zn_Zr(0) is from a calculated point that the curves leave out, where the carrier has partly spread. The extended curve passes above it, at 4.08 eV, since the spreading lowers that point and the extension can overshoot."]}, "run_times": ["HSE06 relaxation and search for lower electronic states in our DFT code, 3 runs (144 atoms): 25 to 54 s each on one H100.", "HSE06 in our DFT code: both charges' relaxations, the points of both curves, and the searches for lower electronic states (144 atoms): 229 s on one H100.", "HSE06 relaxation of the perfect supercell, and band edges in the primitive cell, in our DFT code (144 atoms): 16 s on one H200.", "HSE06 electron–phonon couplings with the band edges in our DFT code (144 atoms): 57 s on one H100.", "DD-r²SCAN in our DFT code: both charges' relaxations, the points of both curves, and the searches for lower electronic states (144 atoms): 321 s on one H100.", "DD-r²SCAN relaxation of the perfect supercell, and band edges in the primitive cell, in our DFT code (144 atoms): 24 s on one H200.", "HISS in our DFT code: both charges' relaxations, the points of both curves, and the searches for lower electronic states (144 atoms): 382 s on one H100.", "HISS relaxation of the perfect supercell, and band edges in the primitive cell, in our DFT code (144 atoms): 33 s on one H200.", "r²SCAN in our DFT code: both charges' relaxations, the points of both curves, and the searches for lower electronic states (144 atoms): 1,275 s on 32 vCPUs (AMD EPYC 9755).", "r²SCAN relaxation of the perfect supercell, and band edges in the primitive cell, in our DFT code (144 atoms): 12 s on 32 vCPUs (AMD EPYC)."]}